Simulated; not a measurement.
{"formula": "LiRuF6", "space_group": "R-3", "property": "lattice thermal conductivity", "of": {"temperature_K": 300}, "method": {"name": "the phonons' Boltzmann equation with three-phonon, four-phonon and isotope scattering but none by spins, and wave-like tunnelling between branches, on forces from r²SCAN", "program": "The DFT code, phono3py 4.13 and FourPhonon 1.3, with our own scripts for the force constants", "known_error": "In our test of r²SCAN near 300 K on 7 crystals with such strongly damped phonons, it was typically a factor of 1.4 from the measured value, and mostly too low. None of those was a metal or a magnet, or held hydrogen."}, "notes": ["The crystal is taken as perfectly ordered, and any mixing of its elements on one kind of site, as in a solid solution, would usually lower the conductivity, and greatly if their masses differ widely.", "The conductivity is a mean over directions, for the perfect lattice as it is at 0 K, whether or not that survives to this temperature.", "The force constants were fitted to the forces in 84 randomly displaced supercells, with Born charges found by perturbation theory with PBEsol+U, on the crystal as relaxed in that, with a U of 3.5 eV on Ru.", "The strongest bonds set the cubic forces' share, which says little of a loosely held atom.", "The carriers' medians are weighted by the heat that each mode carries, and that of the free path needn't be the product of the other two. These medians follow whichever modes still carry the heat, so more scattering can raise them.", "Branches are counted from the lowest at each wavevector.", "The phonons' mesh has 1,089 wavevectors, and a listed mode's share of the heat is that of all its equivalent wavevectors together. The modes nearest Γ also stand for the longer waves that the mesh misses, so their shares, and those of the lowest frequencies, depend on the mesh. The four-phonon rates are sampled at random, so the lifetime and share of a mode that is scattered mostly that way can be far off.", "Tunnelling between branches is in the conductivity, and is left out of the shares of the heat and of the medians.", "The heat capacity and the diffusivity too are the vibrations' alone.", "Wavevectors q are in the reciprocal axes of the conventional cell.", "The remaining notes are on the crystal's structure and ground state.", "r²SCAN can choose the wrong magnetic order, or give one to a crystal that really has none."], "caution": "Some of these results are doubtful; see the notes after them.", "values": {"conductivity_W_per_m_K": 1.7, "conductivity_by_axis_W_per_m_K": {"a": 1.7, "b": 1.7, "c": 1.9}, "isotopically_pure_conductivity_W_per_m_K": 1.7, "conductivity_in_100_nm_grains_W_per_m_K": 1.5, "conductivity_by_axis_within_one_100_nm_grain_W_per_m_K": {"a": 1.5, "b": 1.5, "c": 1.6}, "frequency_below_which_heat_is_carried_in_100_nm_grains_cm-1": {"50%": 58, "90%": 225}, "percent_of_heat_by_the_lowest_three_branches_in_100_nm_grains": 85, "lattice_thermal_diffusivity_mm2_per_s": 0.64, "isochoric_heat_capacity_MJ_per_m3_K": 2.7, "heat_carriers": {"median_free_path_nm": 7.7, "median_speed_km_per_s": 2.0, "median_lifetime_ps": 3.9, "percent_of_heat_capacity_that_carries_half_the_heat": 1.9}, "frequency_below_which_heat_is_carried_cm-1": {"50%": 54, "90%": 208}, "percent_of_heat_by_frequency_cm-1": {"0 to 50": 47, "50 to 100": 40, "100 to 150": 3, "150 to 200": 0, "200 to 250": 2, "250 to 300": 4, "over 300": 5}, "percent_of_heat_by_branch": {"1": 35, "2": 27, "3": 25, "4": 1, "5": 0, "6": 2, "7 to 24": 10}, "modes_that_carry_the_most_heat": [{"branch": 1, "at": "q = (1/11, 0, 0)", "equivalent_wavevectors": 6, "frequency_cm-1": 16, "speed_km_per_s": 2.7, "lifetime_ps": 22, "percent_of_heat": 4.2}, {"branch": 2, "at": "q = (1/11, 0, 0)", "equivalent_wavevectors": 6, "frequency_cm-1": 17, "speed_km_per_s": 3.0, "lifetime_ps": 14, "percent_of_heat": 3.2}, {"branch": 3, "at": "q = (1/11, 0, 0)", "equivalent_wavevectors": 6, "frequency_cm-1": 23, "speed_km_per_s": 3.6, "lifetime_ps": 8.5, "percent_of_heat": 3.0}, {"branch": 3, "at": "q = (0, 0, 1/3)", "equivalent_wavevectors": 2, "frequency_cm-1": 33, "speed_km_per_s": 3.8, "lifetime_ps": 15, "percent_of_heat": 2.6}, {"branch": 1, "at": "q = (1/11, 0, 1/3)", "equivalent_wavevectors": 6, "frequency_cm-1": 21, "speed_km_per_s": 2.0, "lifetime_ps": 22, "percent_of_heat": 2.3}, {"branch": 3, "at": "q = (1/11, 0, 1/3)", "equivalent_wavevectors": 6, "frequency_cm-1": 40, "speed_km_per_s": 3.5, "lifetime_ps": 5.5, "percent_of_heat": 1.8}, {"branch": 2, "at": "q = (0, 1/11, 1/3)", "equivalent_wavevectors": 6, "frequency_cm-1": 23, "speed_km_per_s": 2.4, "lifetime_ps": 12, "percent_of_heat": 1.8}, {"branch": 1, "at": "q = (0, 1/11, 1/3)", "equivalent_wavevectors": 6, "frequency_cm-1": 21, "speed_km_per_s": 2.0, "lifetime_ps": 15, "percent_of_heat": 1.6}], "heat_capacity_weighted_anharmonic_linewidth_percent_of_frequency": 7.3, "that_linewidth_without_four_phonon_scattering_percent": 4.7, "cubic_forces_at_classical_thermal_displacements_percent_of_harmonic": 18, "four_phonon_percent_of_heat_carrying_phonons_scattering": 21, "tunnelling_percent_of_conductivity": 17}, "structure": {"cell": {"a": 5.026, "c": 13.505}, "sites": [["Li", "3a", 0, 0, 0], ["Ru", "3b", 0, 0, 0.5], ["F", "18f", 0.0141, 0.3831, 0.2467]], "relaxed_in": "r²SCAN", "starting_structure": "a calculated one from the Materials Project"}, "ground_state": {"method": "r²SCAN", "program": "dft", "energy_above_hull_meV_per_atom": 0, "magnetic_order": "antiferromagnetic"}, "notes_on_the_results": {"notes": ["The forces are those of the antiferromagnetic state that was calculated, at 0 K. Its spins then have less symmetry than the crystal, so the fit averages the force constants over their domains, and misses the harmonic forces by 0.6%. Heat that the spins carry is left out, and so is their scattering of phonons. That scattering would lower the lattice's part, above all where the spins are disordered. In our test at 300 K, MnF₂, MnO and MnTe, and NiO and Fe₂O₃ with a U, came out at 0.7 to 1.4 times their measured conductivities, but Cr₂O₃ at 3.4 times.", "The conductivity would be 29% higher without four-phonon scattering, and unchanged in the relaxation-time approximation.", "Our own correction for the longest sound waves, which phono3py's mesh samples poorly, gives 8% of the conductivity.", "The grains' walls are taken to scatter every phonon. The conductivity in grains includes 0.30 W/(m K) of tunnelling, which was calculated again with the walls' scattering added to the modes' widths. The values by axis within one grain include tunnelling.", "Tunnelling isn't calculated again for the mean values without four-phonon scattering and with one isotope of each element, but is held at 0.30 W/(m K).", "By the fitted force constants, the lowest optical mode at Γ is 102 cm⁻¹, with 100% of its kinetic energy on F; and the lowest mode of the waves that double the cell, at q = (0, 1/2, 1), is 65 cm⁻¹, moving the atoms mostly perpendicular to c, with 49% of its kinetic energy on Ru and 48% on F. A mode can be low because its atoms are heavy, so these shares needn't show which atom is held most loosely.", "At 300 K its phonons are strongly damped. Heat then also shifts their frequencies, which is left out, and can change the value by a third or more.", "A separate calculation of its harmonic spectrum, by frozen waves, found no imaginary mode at its own wavevectors.", "The remaining notes are on the crystal's structure and ground state.", "Without a U, the gap in r²SCAN of a compound with moments on an open d shell can be several times too narrow.", "The ground state leaves out spin–orbit coupling, which is strong on Ru, and can change or remove the moments, and with them the order and any gap."]}, "run_times": {"this_property": ["Drawing of randomly displaced supercells: 4 s on 4 vCPUs (AMD EPYC).", "r²SCAN single point, 70 runs (spin-polarised): from 13 s (48 atoms, 6 k-points) to 4.2 min (64 atoms, 2×2×2 k-mesh) on 4 vCPUs, summing to 64 min.", "r²SCAN single point, 14 runs (spin-polarised): from 11 s (48 atoms, 2×2×2 k-mesh) to 29 s (80 atoms, 2×2×2 k-mesh) on 16 vCPUs (AMD EPYC), summing to 5.1 min.", "r²SCAN single point, 4 runs (80 atoms, 6 k-points, spin-polarised): 3 to 4 s each on one H100 GPU, summing to 14 s.", "PBEsol+U single point (16 atoms, 54 k-points, spin-polarised): 8 s on 4 vCPUs (Intel Xeon 6975P-C).", "PBEsol+U single point (16 atoms, 192 k-points, spin-polarised): 8 s on 16 vCPUs (AMD EPYC).", "PBEsol+U relaxation (16 atoms, 54 k-points, spin-polarised, 7 steps): 23 s on 4 vCPUs (Intel Xeon 6975P-C).", "PBEsol+U single point with band energies (16 atoms, 192 k-points, bands at 134 k-points, spin-polarised): 53 s on 4 vCPUs (Intel Xeon 6975P-C).", "PBEsol+U single point with band energies (16 atoms, 192 k-points, bands at 14 k-points, spin-polarised): 12 s on 16 vCPUs (AMD EPYC).", "PBEsol+U DFPT permittivity and Born charges with their ground state (16 atoms, 72 k-points, 288-point k-mesh for the field's response in a reduced basis, spin-polarised): 2.6 min on 16 vCPUs (AMD EPYC).", "phono3py and FourPhonon, phonon Boltzmann transport with three-phonon scattering and randomly sampled four-phonon processes, after a fit of force constants to given forces (8 atoms, 1,089 three-phonon q-points): 3.1 min on 16 vCPUs (AMD EPYC).", "Together these used 7.4 vCPU-hours and 14 s of an H100."]}}